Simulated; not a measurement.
{"formula": "CoNi5As", "space_group": "P4/mmm", "property": "magnetic ground state among collinear orders", "method": {"name": "r²SCAN", "program": "dft", "known_error": "On metals of V to Ni other than oxides and halides in our tests, it told rightly whether a magnet has a net moment or is an antiferromagnet in 82 of 96, made strong magnets' net moments 14% too large on average, and gave moments to 13 of 22 that have no magnetic order. Its competing phases and elements may have used any of our builds. Put on one zero, their energies agreed within 0.13 meV per atom in nine of ten, but about one magnetic run in fifty ended in another state."}, "notes": ["The moments are spins alone, and a site's is that within a sphere whose radius is about 0.4 of its atom's shortest bond.", "A label such as Ni1 counts that element's sites, in the structure's order.", "r²SCAN puts the magnetic metals Cr, Fe and Co too low in energy beside many of their compounds, so one that has been made can seem unstable, most of all where that element is among its competing phases.", "Plain r²SCAN's moments in the antiferromagnetic metals that we tested were about right where the measured ones are large, but 1 to 2 μB too high where those are about 2 μB or less. Plain r²SCAN also gives moments, small or large, to many metals that have no magnetic order."], "caution": "Some of these results are doubtful; see the notes after them.", "values": {"magnetic_order": "antiferromagnetic", "kind_of_order_is_decided_in_this_method": true, "net_moment_μB_per_formula_unit": 0.0, "site_moments_μB": {"Co": [2.19, -2.19], "Ni1": [0.6, -0.6], "Ni2": [0.42, -0.42]}, "list_of_orders": [{"order": "the ground state's order (spins opposed in none of the Co–Co pairs at 3.56 Å and all at 6.49 Å)", "energy_meV_per_magnetic_atom": -25}, {"order": "parallel spins", "energy_meV_per_magnetic_atom": 0}, {"order": "spins opposed in all of the Co–Co pairs at 3.56 Å and all at 6.49 Å", "energy_meV_per_magnetic_atom": 66}, {"order": "spins opposed in all of the Co–Co pairs at 3.56 Å and none at 6.49 Å", "energy_meV_per_magnetic_atom": 69}]}, "structure": {"cell": {"a": 3.552, "c": 6.506}, "sites": [["Co", "1a", 0, 0, 0], ["Ni", "1c", 0.5, 0.5, 0], ["Ni", "4i", 0, 0.5, 0.2656], ["As", "1d", 0.5, 0.5, 0.5]], "relaxed_in": "r²SCAN", "starting_structure": "a calculated one from the Alexandria database"}, "ground_state": {"method": "r²SCAN", "program": "dft", "energy_above_hull_meV_per_atom": 65}, "notes_on_the_results": {"notes": ["By their coarse meshes of k-points, the list's energies can be several meV off.", "Spins are parallel out to 5.62 Å, and opposed in all of the Co–Co pairs at 6.51 Å and in all of the Ni1–Ni1 pairs at 6.51 Å. That leaves out the Ni atoms with smaller moments. The spins form alternating (001) layers, 6.5 Å apart.", "This is the lowest state found from eight collinear starts. The list's distances and energies, per magnetic atom, are from rougher runs with fewer k-points, on the structure relaxed from parallel spins. With the two compared states relaxed and with the full k-points, this state lies 26 meV per magnetic atom below parallel spins. The list leaves out further states, from +81 up. The atoms that count as magnetic here are all of the Co and 1/5 of the Ni."]}}